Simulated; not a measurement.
{"material": "amorphous SiO₂/largely crystalline HfO₂ with an oxide layer of 75% Sr and 25% Ho", "family": "dipole layers between amorphous silica and largely crystalline hafnia", "design": {"dopant": "Sr", "codopant": "Ho", "share": 25}, "added_cations_1e14_per_cm2": {"Ho": 1.81, "Sr": 5.44}, "method": "Learned potentials made this structure. NEP89 quenched the two films, and PET-MAD relaxed them, and then, with every mass set to 25 u, melted the middle of the stack at 5000 K, held it at 3200 K for 4.5 ps, cooled it to 1400 K in 9 ps and then to 100 K, and relaxed it. r²SCAN in our DFT code at 500 eV (PAW, Γ point, dipole correction) then relaxed it for up to 12 steps, towards 0.12 eV/Å. Atoms tagged 0 stayed where the potentials put them, and those tagged 2 moved as one body. The undoped stacks' and crystalline oxides' values were calculated beforehand in our DFT code, with the same PAW files. A threshold shift is the vacuum step of a blank, which is the same stack with a layer of HfO₂, less this stack's. The learned potential is poor for open 4f shells, so it melted Y in place of Ho, and only the DFT relaxation tells the two apart. There Ho is trivalent, with its 4f electrons held in the core, so their levels are left out of the gap.", "check_against_measurements": "This method missed its check: for six elements, differences between mean shifts were 0.32 V off, where 0.25 was allowed and predicting no change gives 0.44. That supports a large change's direction, and not its size. The other quantities are unchecked. No measured shift was compared for Ho. Measured with Sr alone, in other stacks: the most negative of five caps of unknown dose (Kirsch et al., Applied Physics Letters, 2008), whose shifts were 0.25 to 0.6 V in size (Sivasubramani et al., VLSI Symposium 2007).", "limits": "There is no silicon channel, gate metal or fixed charge, and the layer was put at the interface by hand. The potentials have no explicit long-range electrostatics. PET-MAD's energies favour large dipoles more than r²SCAN's do, so it probably exaggerates differences between layers. The slab's free faces can set its gap. The melt's height is fixed by an assumed volume for each oxide, which the added thickness mostly repeats.", "note": "This is one small glass. Its step scatters from glass to glass by 0.6 to 1.2 V, depending on the layer, so only the mean of many is a prediction. A state's shares are as our DFT code divides it among the atoms, and another division would give other shares.", "caution": "Some of these results are doubtful; see the notes after them.", "zero_of_the_shifts": "The blank only adds HfO₂ to HfO₂, which should shift nothing, yet its vacuum step lies 0.26 ± 0.05 V from that of the stack with no layer, for an unknown cause. So the zero of these shifts is unsure by about that much, and those from the blank were mostly more negative than the measured ones.", "threshold_shift_of_all_cells_V": {"mean": -0.954, "standard_error": 0.081, "cells": 128, "mean_from_the_stack_with_no_layer": -0.689}, "r2SCAN": {"vacuum_step_hafnia_less_silica_eV": -1.452, "slab_gap_eV": 3.927, "highest_filled_state_shares": {"O": 0.94, "Si": 0.03, "Hf": 0.0, "Sr": 0.03, "Ho": 0.0}, "lowest_empty_state_shares": {"O": 0.41, "Si": 0.0, "Hf": 0.59, "Sr": 0.0, "Ho": 0.0}, "threshold_shift_V": -0.174, "largest_force_left_eV_per_angstrom": 0.447, "dopants": {"Ho": {"effective_coordination_number": 4.72, "oxygen_bond_angstrom": 2.2, "share_of_its_oxygens_on_Si": 0.44, "share_of_its_oxygens_on_Hf": 0.67}, "Sr": {"effective_coordination_number": 4.97, "oxygen_bond_angstrom": 2.523, "share_of_its_oxygens_on_Si": 0.91, "share_of_its_oxygens_on_Hf": 0.18}}, "Si_O_Si_bridges": 40, "oxygens_on_one_Si": 17, "O_O_bonds": 0}, "structure_from_the_learned_potentials": {"cell_angstrom": [10.5, 10.5, 29.0], "elements": "O Si O O O O O O O O O O O Si Si Si O O Si Si O O O O Si Si O Si Si O Si O Si O O O O Si O Si Si O O O Si O O O O O Si O O O O O O O Si O Si O Si O O Si Si Si Si O O O O Hf O O O Hf O O O Hf O O Hf O O Hf Hf O O Hf O O O O Hf O O O O Hf Hf O Hf O Hf Hf O Hf O O O Hf O O Hf O O Hf O O O Hf Hf O Hf O O O O Hf Hf O O Hf O O O O O Hf O O Sr O O Sr Sr O O O Sr Sr O O Ho O Ho Sr O", "tags": "10011000111011110011001000001110011011000111110101101001111000011100110012112122211122112221111112212122222121121222112122112111221221122111222111111111111111111", "positions_angstrom": [[7.972, 9.687, 12.23], [8.002, 7.991, 6.038], [7.133, 3.147, 7.409], [7.938, 6.529, 9.429], [2.107, 6.291, 11.008], [8.863, 3.274, 5.501], [6.727, 7.056, 5.652], [1.797, 2.548, 8.488], [9.332, 8.568, 10.094], [4.573, 7.015, 11.969], [0.097, 6.068, 15.735], [3.029, 1.208, 6.574], [0.036, 9.838, 12.106], [7.853, 0.505, 13.226], [3.434, 3.605, 12.256], [5.773, 7.405, 16.427], [7.755, 9.486, 5.376], [6.931, 1.698, 5.152], [5.615, 5.762, 11.983], [3.055, 7.521, 11.552], [6.109, 5.636, 7.784], [7.339, 0.576, 7.513], [0.73, 4.472, 9.656], [2.779, 5.827, 8.39], [5.842, 5.8, 6.197], [6.678, 1.872, 8.28], [9.803, 2.257, 7.957], [6.895, 0.259, 5.954], [4.582, 9.045, 9.59], [7.038, 8.487, 16.367], [9.957, 4.616, 15.968], [10.271, 7.116, 8.169], [10.006, 3.238, 6.638], [9.019, 4.352, 14.671], [4.774, 4.484, 12.669], [5.298, 10.439, 5.956], [5.817, 5.403, 10.396], [8.238, 1.961, 10.66], [10.113, 4.796, 7.084], [2.876, 5.554, 6.79], [8.895, 7.682, 8.828], [6.857, 2.079, 9.846], [2.224, 3.833, 13.35], [4.973, 10.177, 10.64], [9.234, 9.755, 11.153], [9.25, 0.57, 14.057], [8.03, 8.326, 7.623], [3.116, 4.005, 10.654], [1.516, 6.285, 6.205], [6.52, 0.418, 14.087], [0.105, 10.123, 13.748], [4.183, 9.732, 8.122], [7.908, 1.907, 12.286], [0.881, 2.665, 5.989], [4.234, 6.1, 6.066], [8.935, 0.563, 10.262], [6.159, 6.149, 15.567], [3.184, 8.434, 10.197], [2.196, 5.151, 9.833], [3.01, 3.944, 6.597], [10.464, 6.344, 6.746], [6.355, 4.455, 5.382], [4.367, 0.51, 7.16], [3.766, 2.037, 12.33], [0.815, 1.996, 10.685], [6.338, 6.365, 9.21], [2.219, 2.569, 6.908], [7.271, 3.165, 5.796], [0.254, 2.833, 9.404], [5.617, 7.826, 9.269], [9.401, 7.14, 5.739], [5.075, 1.674, 8.062], [5.64, 9.746, 18.148], [9.172, 10.141, 23.42], [3.864, 10.001, 19.923], [0.501, 2.048, 20.137], [5.672, 8.678, 22.026], [9.175, 5.923, 19.677], [2.172, 0.9, 21.84], [2.172, 3.426, 22.028], [7.422, 0.934, 23.796], [7.526, 8.6, 18.468], [1.369, 0.581, 14.09], [0.354, 4.773, 19.715], [7.421, 7.559, 22.316], [3.92, 6.185, 23.787], [5.776, 7.138, 18.111], [3.926, 3.302, 18.66], [2.172, 10.143, 23.421], [3.923, 8.993, 23.847], [9.17, 0.895, 21.837], [5.652, 0.578, 19.773], [9.244, 2.098, 18.294], [9.201, 7.301, 18.232], [5.506, 1.865, 18.238], [7.399, 7.286, 20.142], [7.396, 3.162, 18.213], [3.922, 0.935, 23.791], [2.172, 8.676, 22.029], [5.595, 4.386, 18.173], [5.672, 6.152, 21.835], [2.19, 5.894, 19.666], [3.922, 2.31, 22.32], [9.172, 3.421, 22.031], [5.672, 4.894, 23.416], [7.419, 3.745, 23.846], [3.92, 7.561, 22.318], [0.512, 3.243, 18.344], [7.421, 8.993, 23.843], [3.802, 8.573, 18.414], [2.323, 4.482, 18.168], [0.423, 3.742, 23.846], [7.549, 4.76, 19.677], [5.673, 10.144, 23.42], [9.173, 8.672, 22.028], [0.419, 6.183, 23.796], [9.168, 0.698, 19.722], [3.934, 7.282, 20.04], [9.175, 6.144, 21.835], [2.148, 0.65, 19.695], [2.166, 6.149, 21.837], [3.922, 3.744, 23.846], [2.075, 7.263, 18.157], [0.396, 8.581, 18.608], [0.421, 7.556, 22.321], [9.214, 9.786, 18.156], [5.731, 5.812, 19.696], [0.42, 10.009, 20.022], [0.422, 8.992, 23.848], [7.421, 6.186, 23.788], [7.368, 2.032, 20.082], [2.171, 4.893, 23.419], [7.421, 2.308, 22.322], [0.44, 7.291, 20.19], [2.592, 8.288, 12.871], [0.422, 2.307, 22.32], [5.672, 3.427, 22.026], [7.435, 10.013, 19.944], [3.954, 4.762, 20.082], [0.592, 3.392, 16.197], [5.674, 0.901, 21.839], [9.172, 4.892, 23.42], [0.42, 0.932, 23.792], [4.128, 1.448, 15.463], [8.483, 7.12, 14.562], [10.488, 8.754, 14.569], [4.281, 8.109, 16.331], [4.291, 10.313, 13.033], [10.372, 3.47, 12.504], [6.946, 5.924, 12.827], [7.129, 2.526, 16.366], [9.226, 4.514, 17.517], [3.072, 1.332, 10.128], [6.595, 4.032, 14.5], [2.22, 1.987, 18.128], [9.2, 3.195, 10.315], [2.245, 2.252, 15.034], [3.874, 2.024, 20.224], [5.929, 0.718, 16.256], [1.951, 7.431, 15.096], [2.097, 9.724, 18.098]]}, "structure_after_r2SCAN": {"cell_angstrom": [10.5, 10.5, 29.0], "elements": "O Si O O O O O O O O O O O Si Si Si O O Si Si O O O O Si Si O Si Si O Si O Si O O O O Si O Si Si O O O Si O O O O O Si O O O O O O O Si O Si O Si O O Si Si Si Si O O O O Hf O O O Hf O O O Hf O O Hf O O Hf Hf O O Hf O O O O Hf O O O O Hf Hf O Hf O Hf Hf O Hf O O O Hf O O Hf O O Hf O O O Hf Hf O Hf O O O O Hf Hf O O Hf O O O O O Hf O O Sr O O Sr Sr O O O Sr Sr O O Ho O Ho Sr O", "tags": "10011000111011110011001000001110011011000111110101101001111000011100110012112122211122112221111112212122222121121222112122112111221221122111222111111111111111111", "positions_angstrom": [[8.046, 9.664, 12.167], [8.002, 7.991, 6.038], [7.133, 3.147, 7.409], [7.948, 6.52, 9.432], [2.059, 6.239, 10.984], [8.863, 3.274, 5.501], [6.727, 7.056, 5.652], [1.797, 2.548, 8.488], [9.39, 8.535, 10.1], [4.512, 7.048, 11.927], [0.154, 6.14, 15.182], [3.029, 1.208, 6.574], [0.095, 9.808, 12.14], [7.923, 0.498, 13.149], [3.433, 3.686, 12.195], [5.735, 7.632, 15.721], [7.755, 9.486, 5.376], [6.931, 1.698, 5.152], [5.596, 5.829, 11.846], [3.015, 7.508, 11.401], [6.109, 5.636, 7.784], [7.339, 0.576, 7.513], [0.714, 4.479, 9.632], [2.779, 5.827, 8.39], [5.842, 5.8, 6.197], [6.678, 1.872, 8.28], [9.803, 2.257, 7.957], [6.895, 0.259, 5.954], [4.568, 9.011, 9.542], [7.158, 8.469, 15.675], [9.923, 4.758, 15.444], [10.271, 7.116, 8.169], [10.006, 3.238, 6.638], [8.914, 4.589, 14.204], [4.805, 4.522, 12.526], [5.298, 10.439, 5.956], [5.683, 5.446, 10.266], [8.315, 1.933, 10.62], [10.113, 4.796, 7.084], [2.876, 5.554, 6.79], [8.895, 7.682, 8.828], [6.897, 1.992, 9.85], [2.217, 4.102, 13.202], [4.832, 10.115, 10.662], [9.335, 9.752, 11.131], [9.261, 0.47, 14.067], [8.03, 8.326, 7.623], [3.13, 3.976, 10.571], [1.516, 6.285, 6.205], [6.474, 0.434, 13.814], [0.218, 10.163, 13.784], [4.183, 9.732, 8.122], [8.035, 1.892, 12.236], [0.881, 2.665, 5.989], [4.234, 6.1, 6.066], [9.045, 0.548, 10.219], [5.774, 6.324, 14.869], [3.183, 8.271, 9.978], [2.197, 5.128, 9.784], [3.01, 3.944, 6.597], [10.464, 6.344, 6.746], [6.355, 4.455, 5.382], [4.367, 0.51, 7.16], [3.656, 2.104, 12.464], [0.801, 2.055, 10.688], [6.35, 6.404, 9.17], [2.219, 2.569, 6.908], [7.271, 3.165, 5.796], [0.242, 2.832, 9.37], [5.712, 7.9, 9.237], [9.401, 7.14, 5.739], [5.075, 1.674, 8.062], [5.795, 9.943, 17.428], [9.295, 10.252, 22.68], [4.005, 10.126, 19.235], [0.645, 2.152, 19.447], [5.794, 8.788, 21.286], [9.286, 6.05, 18.929], [2.294, 1.011, 21.1], [2.295, 3.536, 21.288], [7.545, 1.045, 23.056], [7.665, 8.724, 17.724], [1.489, 0.639, 14.032], [0.487, 4.909, 19.053], [7.544, 7.67, 21.576], [4.043, 6.296, 23.048], [5.692, 7.335, 17.394], [4.072, 3.391, 17.709], [2.295, 10.253, 22.681], [4.046, 9.104, 23.108], [9.293, 1.006, 21.097], [5.807, 0.657, 19.118], [9.382, 2.233, 17.652], [9.305, 7.433, 17.476], [5.777, 2.071, 17.756], [7.501, 7.412, 19.361], [7.553, 3.292, 17.682], [4.045, 1.046, 23.051], [2.295, 8.786, 21.289], [5.798, 4.549, 17.379], [5.795, 6.262, 21.095], [2.324, 6.003, 18.911], [4.044, 2.421, 21.581], [9.294, 3.531, 21.292], [5.795, 5.005, 22.677], [7.542, 3.856, 23.106], [4.043, 7.672, 21.578], [0.618, 3.361, 17.728], [7.544, 9.104, 23.103], [3.932, 8.725, 17.75], [2.392, 4.587, 17.389], [0.546, 3.853, 23.106], [7.633, 4.889, 19.089], [5.796, 10.254, 22.68], [9.296, 8.783, 21.288], [0.542, 6.294, 23.056], [9.309, 0.78, 19.01], [4.021, 7.42, 19.369], [9.298, 6.255, 21.095], [2.278, 0.785, 18.957], [2.289, 6.26, 21.098], [4.045, 3.855, 23.106], [2.264, 7.382, 17.384], [0.515, 8.722, 17.776], [0.544, 7.666, 21.582], [9.309, 9.922, 17.419], [5.818, 5.934, 18.94], [0.55, 10.117, 19.242], [0.545, 9.102, 23.108], [7.544, 6.297, 23.048], [7.571, 2.126, 19.456], [2.294, 5.004, 22.679], [7.543, 2.418, 21.582], [0.565, 7.434, 19.396], [2.512, 8.385, 12.616], [0.545, 2.418, 21.58], [5.794, 3.538, 21.286], [7.573, 10.11, 19.244], [4.079, 4.896, 19.209], [0.481, 3.49, 15.598], [5.797, 1.012, 21.099], [9.295, 5.003, 22.68], [0.542, 1.043, 23.052], [4.3, 2.534, 15.595], [8.6, 7.293, 14.045], [10.736, 8.832, 14.678], [4.375, 8.568, 15.589], [4.216, 10.158, 12.964], [10.385, 3.967, 12.208], [7.016, 6.015, 12.5], [7.361, 2.556, 15.834], [9.237, 4.714, 16.999], [3.025, 1.352, 10.171], [6.52, 4.171, 14.271], [2.203, 2.073, 17.327], [9.185, 3.213, 10.21], [2.273, 2.468, 14.779], [3.91, 2.18, 19.406], [5.913, 1.058, 15.812], [2.163, 7.237, 14.743], [2.256, 9.869, 17.386]]}, "notes_on_the_results": {"known_limit": "Where our DFT code holds a lanthanide's 4f shell in the core, it uses pslibrary's PAW files with an added f projector. That projector was set by agreement with VASP, so a repeat in VASP isn't wholly independent. "}, "run_times": ["melt and quench of 2 cells with the learned potential PET-MAD, 64 runs (161 atoms): 2,515 to 6,656 s each on 4 vCPUs (AMD EPYC, Intel Xeon).", "r²SCAN relaxation in our DFT code, 128 runs (161 atoms): 128 to 1,848 s each on 16 vCPUs (AMD EPYC, Intel Xeon).", "HSE06 single point in our DFT code, 4 runs (161 atoms): 502 to 836 s each on 16 vCPUs (AMD EPYC, Intel Xeon)."]}